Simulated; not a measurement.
{"formula": "HfGeO4", "space_group": "I4_1/a", "property": "dielectric response", "method": {"name": "r²SCAN perturbation theory, at 0 K", "program": "our DFT code", "known_error": "In our tests against measurements, in r²SCAN, electronic permittivities under 5, in transition metals' compounds, were typically 10% off (4 crystals), and static ones under 20 were 4% off (85, mostly measured at room temperature)."}, "notes": ["The indices and the reflectance, at normal incidence, hold well below the gap and above the vibrations, and the polarisability is by Clausius and Mossotti's relation. A single permittivity is a mean over directions, and the single index and the reflectance follow from the mean electronic permittivity. The principal indices are listed lowest first, and the birefringence is their spread.", "Tensors have x along a and y in the plane of a and b, and a Born tensor is that of the atom at its site's listed position, with a row for each direction of the field.", "The listed frequencies are harmonic, at Γ and transverse, with each degenerate set given once. Stability away from Γ wasn't calculated.", "The values leave out spin–orbit coupling.", "The remaining notes are on the crystal's structure and ground state.", "The gap in r²SCAN is typically 20 to 30% too narrow, by our tests."], "values": {"static_permittivity": 16.2, "electronic_permittivity": 4.34, "ionic_permittivity": 11.8, "refractive_index": 2.08, "principal_refractive_indices": [2.044, 2.102, 2.102], "birefringence": 0.059, "reflectance_below_the_gap": 0.123, "electronic_polarisability_Å3_per_formula_unit": 7.79, "static_permittivity_tensor": [[17.3, 0, 0], [0, 17.3, 0], [0, 0, 13.9]], "electronic_permittivity_tensor": [[4.42, 0, 0], [0, 4.42, 0], [0, 0, 4.18]], "born_charges_e": [{"site": "Hf", "mean": 5.13, "tensor": [[5.15, -0.04, 0], [0.04, 5.15, 0], [0, 0, 5.09]]}, {"site": "Ge", "mean": 3.94, "tensor": [[4.15, 0, 0], [0, 4.15, 0], [0, 0, 3.51]]}, {"site": "O", "mean": -2.27, "tensor": [[-2.33, -0.51, -0.39], [-0.53, -2.32, 0.32], [-0.23, 0.33, -2.15]]}], "infrared_active_frequencies_cm-1": [171, 205, 262, 278, 439, 522, 692, 699], "permittivity_that_each_adds": [0.01, 5.96, 0.21, 2.53, 1.56, 0.64, 0.85, 0.06], "other_optical_frequencies_cm-1": [144, 147, 239, 256, 299, 356, 378, 386, 409, 499, 568, 637, 729, 767, 785, 800], "highest_polar_longitudinal_frequency_cm-1": 830}, "structure": {"origin_choice": 2, "cell": {"a": 4.854, "c": 10.52}, "sites": [["Hf", "4a", 0, 0.25, 0.125], ["Ge", "4b", 0, 0.25, 0.625], ["O", "16f", 0.1725, 0.0182, 0.2933]], "relaxed_in": "r²SCAN", "starting_structure": "a measured one from the Crystallography Open Database"}, "ground_state": {"method": "r²SCAN", "program": "our DFT code", "energy_above_hull_meV_per_atom": 0, "magnetic_order": "none"}, "notes_on_the_results": {"notes": ["Of the 11.8 that the ions add to the mean permittivity, 5.96 comes from the vibration at 205 cm⁻¹ (kinetic energy 85% O and 15% Hf), 2.53 from that at 278 cm⁻¹ (86% O and 13% Hf) and 1.56 from that at 439 cm⁻¹ (90% O). The polar vibrations' mean frequency, weighted by what each adds and taken over inverse squares, is 250 cm⁻¹.", "The lowest optical vibration's kinetic energy is 85% Hf and 13% Ge, and the highest one's 100% O.", "The structure's symmetry forbids piezoelectricity.", "The remaining notes are on the crystal's structure and ground state.", "An estimate puts this formula's other structure higher. It rests on a stored DFT result in VASP's r²SCAN+D4, shifted by a fit to the scale of our DFT code's r²SCAN. Only the shift depends on a structure that a learned potential relaxed."]}, "run_times": {"this_property": ["Our DFT code, r²SCAN DFPT Γ-point phonons, permittivity and Born charges with their ground state (12 atoms, 75 k-points, 144-point k-mesh for the field's response in a reduced basis): 2.0 min on 16 vCPUs (AMD EPYC)."]}}